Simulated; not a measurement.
{"formula": "TaPd5Al2", "space_group": "I4/mmm", "property": "relaxed structure and formation energy", "method": {"name": "r²SCAN", "program": "dft", "known_error": "On alloys and other crystals with few anions or none in our tests, it missed measured formation enthalpies by 0.05 eV per atom and volumes by 1.5% on average. Its competing phases and elements may have used any of our builds. Put on one zero, their energies agreed within 0.13 meV per atom in nine of ten, but about one magnetic run in fifty ended in another state."}, "notes": ["A learned potential took the relaxation's first steps, and DFT finished it. No distortion of lower symmetry was looked for, except any that an order of spins or orbitals brings, so the crystal may be unstable against one.", "The values with spin–orbit coupling rest on a further run, with no atom moved and the spins started along c. All the others leave it out.", "The hull is built from a list of measured and predicted phases of these elements, in the same method. Most of those were relaxed by a learned potential and then loosely by DFT, which in a few left the potential's cell as it was.", "In our tests the cohesive energies of 22 transition metals missed by 0.4 eV per atom on average, and a compound carries its elements' errors in proportion.", "The states at the Fermi level are averaged over about 0.1 eV.", "A label such as Pd1 counts that element's sites, in the structure's order.", "The formation energy is relative to bcc Ta, fcc Pd (ferromagnetic in r²SCAN, unlike the real metal; the moments lower that metal by about 10 meV per Pd atom) and fcc Al.", "Our list of phases has no other structure of this formula, so none was compared."], "caution": "Some of these results are doubtful; see the notes after them.", "structure": {"cell": {"a": 4.01, "c": 14.615}, "sites": [["Ta", "2a", 0, 0, 0], ["Pd", "2b", 0, 0, 0.5], ["Pd", "8g", 0, 0.5, 0.1322], ["Al", "4e", 0, 0, 0.2538]], "relaxed_in": "r²SCAN", "before_relaxation": {"source": "a calculated one from the Open Quantum Materials Database", "space_group": "I4/mmm", "cell": {"a": 4.041, "c": 14.65}, "sites": [["Ta", "2a", 0, 0, 0], ["Pd", "2b", 0, 0, 0.5], ["Pd", "8g", 0, 0.5, 0.1328], ["Al", "4e", 0, 0, 0.2537]]}}, "values": {"formation_energy_eV_per_atom": -0.644, "energy_above_hull_meV_per_atom": 70, "cohesive_energy_eV_per_atom": 5.1, "band_gap_eV": 0.0, "states_at_fermi_level_per_eV_per_atom": 0.43, "unenhanced_sommerfeld_coefficient_mJ_per_K2_per_mol_of_atoms": 1.0, "density_g_per_cm3": 10.84, "volume_Å3_per_atom": 14.69, "magnetic_order": "ferromagnetic", "kind_of_order_is_decided_in_this_method": false, "net_moment_μB_per_formula_unit": 0.18, "formation_energy_with_spin_orbit_eV_per_atom": -0.644, "band_gap_with_spin_orbit_eV": 0.0, "dimensions_of_bonding": 3, "is_polar": false, "nearest_neighbours_Å": {"Pd–Al": 2.61, "Pd–Pd": 2.79, "Ta–Pd": 2.79}, "neighbours": {"Ta": "12 Pd (8 at 2.79 and 4 at 2.84 Å) [cuboctahedron]", "Pd1": "8 Pd at 2.79 Å and 4 Ta at 2.84 Å [cuboctahedron]", "Pd2": "4 Al (2 at 2.61 and 2 at 2.68 Å), 2 Ta at 2.79 Å and 6 Pd (2 at 2.79 and 4 at 2.84 Å) [cuboctahedron]", "Al": "8 Pd (4 at 2.61 and 4 at 2.68 Å) and 4 Al at 2.84 Å [cuboctahedron]"}, "shortest_distances_of_other_pairs_Å": {"Ta–Al": 3.71}, "lowest_mixture_of_other_formulas": [{"formula": "Pd2Al", "space_group": "Pnma", "share_of_atoms": 0.75, "formation_energy_eV_per_atom": -0.828, "structure_is_from": "the Materials Project"}, {"formula": "TaPd", "space_group": "P4/nmm", "share_of_atoms": 0.25, "formation_energy_eV_per_atom": -0.374, "structure_is_from": "the Materials Project"}], "energy_above_that_mixture_meV_per_atom": 70}, "notes_on_the_results": {"notes": ["The magnetic order is undecided, since the lowest states are too close to rank with confidence. DFT often gives a metal weak moments that the real one lacks, so this one's may not be real.", "Its states at the Fermi level have no value with spin–orbit coupling, since the ground state and the further runs with it and without it don't all have the same net moment, which may or may not be the coupling's doing."]}, "run_times": {"relaxation_and_ground_state": ["The learned potential PET-MAD, first guess at the structure, which DFT may not use (8 atoms): 10 s on 4 vCPUs (AMD EPYC).", "r²SCAN single point, 7 runs: from 7 s (8 atoms, 288 k-points, light settings) to 25 s (8 atoms, 800 k-points, spin-polarised) on 4 vCPUs (AMD EPYC), summing to 95 s.", "r²SCAN single point, 2 runs (16 atoms, 144 k-points, spin-polarised, light settings): 11 to 26 s each on 16 vCPUs (AMD EPYC).", "r²SCAN relaxation, 2 runs (8 atoms, 400 k-points, spin-polarised, 5 steps): 12 s each on 16 vCPUs (AMD EPYC).", "r²SCAN single point with band energies (8 atoms, 800 k-points, bands at 172 k-points, spin-polarised): 14 s on 16 vCPUs (AMD EPYC).", "r²SCAN single point with density of states (8 atoms, 147 k-points, 1,176-point k-mesh for the density of states, spin-polarised): 20 s on 4 vCPUs (AMD EPYC).", "r²SCAN+SOC single point with density of states (8 atoms, 147 k-points, 1,176-point k-mesh for the density of states): 16 s on 16 vCPUs (AMD EPYC).", "Together these used 33 vCPU-minutes."]}}